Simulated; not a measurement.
{"series": "on several surfaces: Ti(NMe₂)₄ binds at X–H and loses NMe₂ as HNMe₂", "what_changes": "the surface", "about": "These values are gathered from the members' own records, and the series may have further members that aren't given here. A pair of members is compared in the methods that have both. The methods disagree on it if two put it in opposite orders, each by more than any stated margin, and it's otherwise too close to tell if one is within that margin. Signs are counted likewise. A percentage is null where the mean size is within the margin. Agreement between methods doesn't show that they're right.", "quantities": [{"quantity": "the barrier from the lowest earlier minimum on the surface to the saddle, in eV"}, {"quantity": "the largest rise on the whole way from the reactants to the products, any desorption included, in eV"}, {"quantity": "the saddle's energy from the gas, in eV"}, {"quantity": "the adsorption energy, in eV", "methods_and_checks": [{"for": ["4H-SiC(0001), with one OH on each top Si atom", "AlN(10-10), with one OH on each top Al and one H on each top N", "GaAs(110), with one OH on each top Ga and one H on each top As", "GaN(0001), with OH on three in four of the top Ga atoms and H₂O on the rest", "Ge(100)-(2×1), with one OH and one H on each dimer, and every OH on the same side of the row", "Si₀.₅Ge₀.₅(100), with OH on each dimer's Si and H on its Ge, on alternate sides of the row", "amorphous Ta₂O₅ with 4.7 OH per nm²", "hydroxylated bixbyite In₂O₃(111), with 3.4 bridging OH per nm²", "hydroxylated bixbyite Y₂O₃(111), with 3.1 bridging OH per nm²", "hydroxylated hexagonal La₂O₃(0001), with 10.0 OH per nm²", "hydroxylated monoclinic ZrO₂(-111), with 2.3 terminal OH, 2.3 bridging OH and 2.3 H₂O per nm²", "hydroxylated monoclinic ZrO₂(-111), with 4.5 bridging OH per nm²", "hydroxylated rutile SnO₂(110), with 4.7 terminal OH and 4.7 bridging OH per nm²", "hydroxylated β-Ga₂O₃(010), with 5.8 terminal OH and 5.8 bridging OH per nm²", "zinc-blende ZnS(110), with one H₂S for each top Zn, a third of them split into SH and H", "β-Si₃N₄(0001) with 6.0 NH₂ and 6.0 NH per nm²", "θ-TaN(0001), with a full layer of NH in the places of the next N"], "about": "Plane-wave PAW DFT on slabs in the DFT code, with no zero-point terms. A learned potential proposed the structures, r²SCAN+rVV10 converged them, and any other method is a single point on those. This sort of step missed our check against measurements. Against 4 measured apparent activation energies, of silanes with silica's OH and of water with Al–CH₃, with zero-point terms added, r²SCAN+rVV10 was off by 0.27 eV on average (31% of their mean size), and too low in 2. On the same structures the error was 0.26 eV (30%) in HSE06-D3(BJ), 0.28 eV (33%) in rev-vdW-DF2, 0.48 eV (56%) in RPBE. Of 5 differences over 0.3 eV between those cases, r²SCAN+rVV10 had the right sign in 3, and was off by 0.45 eV (55%) on average. One reference was measured in supercritical CO₂, and one is our slope through two measured rates. No barrier of a metal precursor, or on a nitride, was checked. As a rough test of energies, one molecule's ligand exchanges in r²SCAN+rVV10 released this share of a whole cycle's measured heat, which includes the film's condensation: 72% for Al₂O₃. RPBE has no dispersion term, so can put a state that dispersion binds, as it does a large adsorbed molecule, far too high. The methods' agreement is therefore also counted without it."}, {"for": ["Ge(100)-(2×1), with one H on each dimer atom", "Si(100)-(2×1), with one H on each dimer atom", "Si₀.₅Ge₀.₅(100)-(2×1), with one H on each dimer atom"], "about": "Plane-wave PAW DFT on slabs in the DFT code, with no zero-point terms. A learned potential proposed the structures, r²SCAN+rVV10 converged them, and any other method is a single point on those. This sort of step hasn't been checked against measurements. Where 17 of our saddles' energies from the gas were set against experiments, mostly for small molecules on silicon and metals, r²SCAN+rVV10 was off by 0.38 eV on average (70% of their mean size), and too low in 16. On the same structures the error was 0.30 eV (55%) in rev-vdW-DF2, 0.28 eV (51%) in RPBE. RPBE has no dispersion term, so can put a state that dispersion binds, as it does a large adsorbed molecule, far too high. The methods' agreement is therefore also counted without it."}, {"for": ["Ge(100)-(2×1), with one SH and one H on each dimer, and every SH on the same side of the row"], "about": "Plane-wave PAW DFT on slabs in the DFT code, with no zero-point terms. A learned potential proposed the structures, r²SCAN+rVV10 converged them, and any other method is a single point on those. This sort of step missed our check against measurements. Against 4 measured apparent activation energies, of silanes with silica's OH and of water with Al–CH₃, with zero-point terms added, r²SCAN+rVV10 was off by 0.27 eV on average (31% of their mean size), and too low in 2. On the same structures the error was 0.26 eV (30%) in HSE06-D3(BJ), 0.28 eV (33%) in rev-vdW-DF2, 0.48 eV (56%) in RPBE. Of 5 differences over 0.3 eV between those cases, r²SCAN+rVV10 had the right sign in 3, and was off by 0.45 eV (55%) on average. One reference was measured in supercritical CO₂, and one is our slope through two measured rates. No barrier of a metal precursor, or on a nitride, was checked. As a rough test of energies, one molecule's ligand exchanges in r²SCAN+rVV10 released this share of a whole cycle's measured heat, which includes the film's condensation: 72% for Al₂O₃. RPBE has no dispersion term, so can put a state that dispersion binds, as it does a large adsorbed molecule, far too high. The methods' agreement is therefore also counted without it. A value “on a cluster” is a hybrid's on the slab, corrected to the named method on a cluster that is cut from it, and so isn't independent of that hybrid's."}], "members": [{"member": "4H-SiC(0001), with one OH on each top Si atom", "note": "Its own record lists a doubt.", "r²SCAN+rVV10": -0.74, "HSE06-D3(BJ)": -0.74, "rev-vdW-DF2": -0.6, "RPBE": 0.68, "ωB97M-V": -0.82}, {"member": "AlN(10-10), with one OH on each top Al and one H on each top N", "note": "Its own record lists a doubt.", "r²SCAN+rVV10": -1.06, "HSE06-D3(BJ)": -1.03, "rev-vdW-DF2": -0.82, "RPBE": 1.2, "ωB97M-V": -1.05}, {"member": "GaAs(110), with one OH on each top Ga and one H on each top As", "note": "Its own record lists a doubt. Its largest rise ends at a product far above its lowest.", "r²SCAN+rVV10": -1.03, "HSE06-D3(BJ)": -1.06, "rev-vdW-DF2": -0.87, "RPBE": 0.54, "ωB97M-V": -1.03}, {"member": "GaN(0001), with OH on three in four of the top Ga atoms and H₂O on the rest", "note": "Its own record lists a doubt. Its path starts with one bond already parted, for which no saddle was located. Its barrier is out of a deeper well, in which a bond has already changed.", "r²SCAN+rVV10": -0.8, "HSE06-D3(BJ)": -0.79, "rev-vdW-DF2": -0.64, "RPBE": 0.69, "ωB97M-V": -0.82}, {"member": "Ge(100)-(2×1), with one H on each dimer atom", "note": "Its own record lists a doubt.", "r²SCAN+rVV10": -0.66, "HSE06-D3(BJ)": -0.8, "rev-vdW-DF2": -0.57, "RPBE": 0.55, "ωB97M-V": -0.76}, {"member": "Ge(100)-(2×1), with one OH and one H on each dimer, and every OH on the same side of the row", "note": "Its own record lists a doubt.", "r²SCAN+rVV10": -0.97, "HSE06-D3(BJ)": -1.0, "rev-vdW-DF2": -0.9, "RPBE": 0.45, "ωB97M-V": -0.93}, {"member": "Ge(100)-(2×1), with one SH and one H on each dimer, and every SH on the same side of the row", "r²SCAN+rVV10": -0.76, "HSE06-D3(BJ)": -0.84, "rev-vdW-DF2": -0.63, "RPBE": 0.68, "ωB97M-V on a cluster": -0.83}, {"member": "Si(100)-(2×1), with one H on each dimer atom", "note": "Its own record lists a doubt.", "r²SCAN+rVV10": -0.63, "HSE06-D3(BJ)": -0.77, "rev-vdW-DF2": -0.61, "RPBE": 0.5, "ωB97M-V": -0.76}, {"member": "Si₀.₅Ge₀.₅(100), with OH on each dimer's Si and H on its Ge, on alternate sides of the row", "r²SCAN+rVV10": -0.95, "HSE06-D3(BJ)": -1.0, "rev-vdW-DF2": -0.87, "RPBE": 0.36, "ωB97M-V": -0.92}, {"member": "Si₀.₅Ge₀.₅(100)-(2×1), with one H on each dimer atom", "note": "Its own record lists a doubt.", "r²SCAN+rVV10": -0.64, "HSE06-D3(BJ)": -0.79, "rev-vdW-DF2": -0.58, "RPBE": 0.54, "ωB97M-V": -0.76}, {"member": "amorphous Ta₂O₅ with 4.7 OH per nm²", "note": "It lies at whichever site of one amorphous patch its own search chose, so a difference from another member can be that of their sites.", "r²SCAN+rVV10": -1.4, "HSE06-D3(BJ)": -1.51, "rev-vdW-DF2": -1.04, "RPBE": 1.47, "ωB97M-V": -1.45}, {"member": "hydroxylated bixbyite In₂O₃(111), with 3.4 bridging OH per nm²", "note": "Its own record lists a doubt. In its adsorbed state a bond of the surface's own has already changed.", "r²SCAN+rVV10": -1.75, "HSE06-D3(BJ)": -1.69, "rev-vdW-DF2": -1.13, "RPBE": 1.46}, {"member": "hydroxylated bixbyite Y₂O₃(111), with 3.1 bridging OH per nm²", "note": "Its own record lists a doubt. In its adsorbed state a bond of the surface's own has already changed.", "r²SCAN+rVV10": -2.27, "HSE06-D3(BJ)": -2.49, "rev-vdW-DF2": -1.75, "RPBE": 0.75, "ωB97M-V": -2.35}, {"member": "hydroxylated hexagonal La₂O₃(0001), with 10.0 OH per nm²", "note": "In its adsorbed state a bond of the surface's own has already changed.", "r²SCAN+rVV10": -1.38, "HSE06-D3(BJ)": -1.54, "rev-vdW-DF2": -1.03, "RPBE": 1.08, "ωB97M-V": -1.3}, {"member": "hydroxylated monoclinic ZrO₂(-111), with 2.3 terminal OH, 2.3 bridging OH and 2.3 H₂O per nm²", "note": "Its own record lists a doubt.", "r²SCAN+rVV10": -1.02, "HSE06-D3(BJ)": -1.15, "rev-vdW-DF2": -0.82, "RPBE": 0.66, "ωB97M-V": -1.0}, {"member": "hydroxylated monoclinic ZrO₂(-111), with 4.5 bridging OH per nm²", "note": "In its adsorbed state a bond of the surface's own has already changed.", "r²SCAN+rVV10": -1.74, "HSE06-D3(BJ)": -1.97, "rev-vdW-DF2": -1.26, "RPBE": 1.79, "ωB97M-V": -1.82}, {"member": "hydroxylated rutile SnO₂(110), with 4.7 terminal OH and 4.7 bridging OH per nm²", "note": "Its own record lists a doubt. Its largest rise ends at a product far above its lowest.", "r²SCAN+rVV10": -0.9, "HSE06-D3(BJ)": -0.91, "rev-vdW-DF2": -0.82, "RPBE": 0.6}, {"member": "hydroxylated β-Ga₂O₃(010), with 5.8 terminal OH and 5.8 bridging OH per nm²", "note": "Its own record lists a doubt.", "r²SCAN+rVV10": -1.18, "HSE06-D3(BJ)": -1.1, "rev-vdW-DF2": -0.93, "RPBE": 1.03, "ωB97M-V": -1.11}, {"member": "zinc-blende ZnS(110), with one H₂S for each top Zn, a third of them split into SH and H", "r²SCAN+rVV10": -0.7, "HSE06-D3(BJ)": -0.77, "rev-vdW-DF2": -0.59, "RPBE": 1.02, "ωB97M-V": -0.8}, {"member": "β-Si₃N₄(0001) with 6.0 NH₂ and 6.0 NH per nm²", "note": "Its own record lists a doubt.", "r²SCAN+rVV10": -0.87, "HSE06-D3(BJ)": -0.89, "rev-vdW-DF2": -0.71, "RPBE": 0.59, "ωB97M-V": -0.91}, {"member": "θ-TaN(0001), with a full layer of NH in the places of the next N", "note": "Its own record lists a doubt.", "r²SCAN+rVV10": -0.94, "rev-vdW-DF2": -0.68, "RPBE": 0.68}], "agreement": {"margin": 0.03, "all methods but RPBE and ωB97M-V on a cluster": {"on_each_member's_sign": {"agree": 21, "disagree": 0}, "on_each_pair's_order": {"agree": 169, "disagree": 11, "too_close_to_tell": 30}}, "all methods": {"on_each_member's_sign": {"agree": 0, "disagree": 21}, "on_each_pair's_order": {"agree": 43, "disagree": 142, "too_close_to_tell": 25}}, "rev-vdW-DF2 against r²SCAN+rVV10": {"on_each_member's_sign": {"agree": 21, "disagree": 0}, "on_each_pair's_order": {"agree": 176, "disagree": 5, "too_close_to_tell": 29}, "mean_difference": 0.216, "mean_absolute_difference_as_percent_of_the_mean_size": 20.3, "mean_absolute_difference_in_changes_between_members_as_percent_of_their_mean_size": 39.6}, "HSE06-D3(BJ) against r²SCAN+rVV10": {"on_each_member's_sign": {"agree": 20, "disagree": 0}, "on_each_pair's_order": {"agree": 164, "disagree": 5, "too_close_to_tell": 21}, "mean_difference": -0.0695, "mean_absolute_difference_as_percent_of_the_mean_size": 8.2, "mean_absolute_difference_in_changes_between_members_as_percent_of_their_mean_size": 22.0}, "ωB97M-V against r²SCAN+rVV10": {"on_each_member's_sign": {"agree": 17, "disagree": 0}, "on_each_pair's_order": {"agree": 124, "disagree": 0, "too_close_to_tell": 12}, "mean_difference": -0.0324, "mean_absolute_difference_as_percent_of_the_mean_size": 5.8, "mean_absolute_difference_in_changes_between_members_as_percent_of_their_mean_size": 17.0}, "RPBE against r²SCAN+rVV10": {"on_each_member's_sign": {"agree": 0, "disagree": 21}, "on_each_pair's_order": {"agree": 47, "disagree": 138, "too_close_to_tell": 25}, "mean_difference": 1.89, "mean_absolute_difference_as_percent_of_the_mean_size": 177.4, "mean_absolute_difference_in_changes_between_members_as_percent_of_their_mean_size": 173.0}}}, {"quantity": "the reaction energy, in eV", "methods_and_checks": [{"for": ["4H-SiC(0001), with one OH on each top Si atom", "AlN(10-10), with one OH on each top Al and one H on each top N", "GaAs(110), with one OH on each top Ga and one H on each top As", "GaN(0001), with OH on three in four of the top Ga atoms and H₂O on the rest", "Ge(100)-(2×1), with one OH and one H on each dimer, and every OH on the same side of the row", "Si₀.₅Ge₀.₅(100), with OH on each dimer's Si and H on its Ge, on alternate sides of the row", "amorphous InGaZnO₄ with 6.9 OH per nm²", "amorphous Ta₂O₅ with 4.7 OH per nm²", "hydroxylated anatase TiO₂(001), with 4.7 terminal OH per nm²", "hydroxylated bixbyite In₂O₃(111), with 3.4 bridging OH per nm²", "hydroxylated bixbyite Y₂O₃(111), with 3.1 bridging OH per nm²", "hydroxylated hexagonal La₂O₃(0001), with 10.0 OH per nm²", "hydroxylated monoclinic ZrO₂(-111), with 2.3 terminal OH, 2.3 bridging OH and 2.3 H₂O per nm²", "hydroxylated monoclinic ZrO₂(-111), with 4.5 bridging OH per nm²", "hydroxylated rutile SnO₂(110), with 4.7 terminal OH and 4.7 bridging OH per nm²", "hydroxylated β-Ga₂O₃(010), with 5.8 terminal OH and 5.8 bridging OH per nm²", "zinc-blende ZnS(110), with one H₂S for each top Zn, a third of them split into SH and H", "β-Si₃N₄(0001) with 6.0 NH₂ and 6.0 NH per nm²", "θ-TaN(0001), with a full layer of NH in the places of the next N"], "about": "Plane-wave PAW DFT on slabs in the DFT code, with no zero-point terms. A learned potential proposed the structures, r²SCAN+rVV10 converged them, and any other method is a single point on those. This sort of step missed our check against measurements. Against 4 measured apparent activation energies, of silanes with silica's OH and of water with Al–CH₃, with zero-point terms added, r²SCAN+rVV10 was off by 0.27 eV on average (31% of their mean size), and too low in 2. On the same structures the error was 0.26 eV (30%) in HSE06-D3(BJ), 0.28 eV (33%) in rev-vdW-DF2, 0.48 eV (56%) in RPBE. Of 5 differences over 0.3 eV between those cases, r²SCAN+rVV10 had the right sign in 3, and was off by 0.45 eV (55%) on average. One reference was measured in supercritical CO₂, and one is our slope through two measured rates. No barrier of a metal precursor, or on a nitride, was checked. As a rough test of energies, one molecule's ligand exchanges in r²SCAN+rVV10 released this share of a whole cycle's measured heat, which includes the film's condensation: 72% for Al₂O₃. RPBE has no dispersion term, so can put a state that dispersion binds, as it does a large adsorbed molecule, far too high. The methods' agreement is therefore also counted without it."}, {"for": ["Ge(100)-(2×1), with one H on each dimer atom", "Ge(111), with one H on each top Ge atom", "Si(100)-(2×1), with one H on each dimer atom", "Si₀.₅Ge₀.₅(100)-(2×1), with one H on each dimer atom"], "about": "Plane-wave PAW DFT on slabs in the DFT code, with no zero-point terms. A learned potential proposed the structures, r²SCAN+rVV10 converged them, and any other method is a single point on those. This sort of step hasn't been checked against measurements. Where 17 of our saddles' energies from the gas were set against experiments, mostly for small molecules on silicon and metals, r²SCAN+rVV10 was off by 0.38 eV on average (70% of their mean size), and too low in 16. On the same structures the error was 0.30 eV (55%) in rev-vdW-DF2, 0.28 eV (51%) in RPBE. RPBE has no dispersion term, so can put a state that dispersion binds, as it does a large adsorbed molecule, far too high. The methods' agreement is therefore also counted without it."}, {"for": ["Ge(100)-(2×1), with one SH and one H on each dimer, and every SH on the same side of the row"], "about": "Plane-wave PAW DFT on slabs in the DFT code, with no zero-point terms. A learned potential proposed the structures, r²SCAN+rVV10 converged them, and any other method is a single point on those. This sort of step missed our check against measurements. Against 4 measured apparent activation energies, of silanes with silica's OH and of water with Al–CH₃, with zero-point terms added, r²SCAN+rVV10 was off by 0.27 eV on average (31% of their mean size), and too low in 2. On the same structures the error was 0.26 eV (30%) in HSE06-D3(BJ), 0.28 eV (33%) in rev-vdW-DF2, 0.48 eV (56%) in RPBE. Of 5 differences over 0.3 eV between those cases, r²SCAN+rVV10 had the right sign in 3, and was off by 0.45 eV (55%) on average. One reference was measured in supercritical CO₂, and one is our slope through two measured rates. No barrier of a metal precursor, or on a nitride, was checked. As a rough test of energies, one molecule's ligand exchanges in r²SCAN+rVV10 released this share of a whole cycle's measured heat, which includes the film's condensation: 72% for Al₂O₃. RPBE has no dispersion term, so can put a state that dispersion binds, as it does a large adsorbed molecule, far too high. The methods' agreement is therefore also counted without it. A value “on a cluster” is a hybrid's on the slab, corrected to the named method on a cluster that is cut from it, and so isn't independent of that hybrid's."}], "members": [{"member": "4H-SiC(0001), with one OH on each top Si atom", "note": "Its own record lists a doubt.", "r²SCAN+rVV10": -1.03, "HSE06-D3(BJ)": -1.09, "rev-vdW-DF2": -0.83, "RPBE": 0.44, "ωB97M-V": -1.13}, {"member": "AlN(10-10), with one OH on each top Al and one H on each top N", "note": "Its own record lists a doubt.", "r²SCAN+rVV10": -1.42, "HSE06-D3(BJ)": -1.56, "rev-vdW-DF2": -1.24, "RPBE": -0.13, "ωB97M-V": -1.49}, {"member": "GaAs(110), with one OH on each top Ga and one H on each top As", "note": "Its own record lists a doubt. Its largest rise ends at a product far above its lowest.", "r²SCAN+rVV10": -1.82, "HSE06-D3(BJ)": -1.79, "rev-vdW-DF2": -1.65, "RPBE": -0.29, "ωB97M-V": -1.85}, {"member": "GaN(0001), with OH on three in four of the top Ga atoms and H₂O on the rest", "note": "Other bonds changed too, so its value isn't this step's."}, {"member": "Ge(100)-(2×1), with one H on each dimer atom", "note": "Its own record lists a doubt.", "r²SCAN+rVV10": -0.47, "HSE06-D3(BJ)": -0.73, "rev-vdW-DF2": -0.44, "RPBE": 0.35, "ωB97M-V": -0.54}, {"member": "Ge(100)-(2×1), with one OH and one H on each dimer, and every OH on the same side of the row", "note": "Its own record lists a doubt.", "r²SCAN+rVV10": -1.4, "rev-vdW-DF2": -1.3, "RPBE": -0.61, "ωB97M-V": -1.43}, {"member": "Ge(100)-(2×1), with one SH and one H on each dimer, and every SH on the same side of the row", "r²SCAN+rVV10": -1.14, "HSE06-D3(BJ)": -1.29, "rev-vdW-DF2": -1.03, "RPBE": -0.31}, {"member": "Ge(111), with one H on each top Ge atom", "r²SCAN+rVV10": -0.33, "HSE06-D3(BJ)": -0.61, "rev-vdW-DF2": -0.34, "RPBE": 0.47, "ωB97M-V": -0.39}, {"member": "Si(100)-(2×1), with one H on each dimer atom", "note": "Its own record lists a doubt.", "r²SCAN+rVV10": -0.09, "HSE06-D3(BJ)": -0.38, "rev-vdW-DF2": -0.08, "RPBE": 0.73, "ωB97M-V": -0.19}, {"member": "Si₀.₅Ge₀.₅(100), with OH on each dimer's Si and H on its Ge, on alternate sides of the row", "r²SCAN+rVV10": -1.46, "HSE06-D3(BJ)": -1.59, "rev-vdW-DF2": -1.37, "RPBE": -0.72, "ωB97M-V": -1.53}, {"member": "Si₀.₅Ge₀.₅(100)-(2×1), with one H on each dimer atom", "note": "Its own record lists a doubt.", "r²SCAN+rVV10": -0.13, "HSE06-D3(BJ)": -0.41, "rev-vdW-DF2": -0.1, "RPBE": 0.7, "ωB97M-V": -0.21}, {"member": "amorphous InGaZnO₄ with 6.9 OH per nm²", "note": "Its own record lists a doubt. It lies at whichever site of one amorphous patch its own search chose, so a difference from another member can be that of their sites.", "r²SCAN+rVV10": -2.29, "HSE06-D3(BJ)": -2.23, "rev-vdW-DF2": -2.01, "RPBE": -0.71}, {"member": "amorphous Ta₂O₅ with 4.7 OH per nm²", "note": "In RPBE another of its products lies lower. It lies at whichever site of one amorphous patch its own search chose, so a difference from another member can be that of their sites.", "r²SCAN+rVV10": -1.94, "HSE06-D3(BJ)": -1.93, "rev-vdW-DF2": -1.62, "RPBE": -0.08, "ωB97M-V": -1.9}, {"member": "hydroxylated anatase TiO₂(001), with 4.7 terminal OH per nm²", "r²SCAN+rVV10": -1.63, "HSE06-D3(BJ)": -1.77, "rev-vdW-DF2": -1.48, "RPBE": -0.71}, {"member": "hydroxylated bixbyite In₂O₃(111), with 3.4 bridging OH per nm²", "note": "Its own record lists a doubt. In RPBE another of its products lies lower.", "r²SCAN+rVV10": -2.14, "HSE06-D3(BJ)": -2.26, "rev-vdW-DF2": -1.66, "RPBE": -0.15}, {"member": "hydroxylated bixbyite Y₂O₃(111), with 3.1 bridging OH per nm²", "note": "Its own record lists a doubt.", "r²SCAN+rVV10": -1.79, "HSE06-D3(BJ)": -2.1, "rev-vdW-DF2": -1.47, "RPBE": -0.14, "ωB97M-V": -1.9}, {"member": "hydroxylated hexagonal La₂O₃(0001), with 10.0 OH per nm²", "r²SCAN+rVV10": -1.91, "HSE06-D3(BJ)": -2.17, "rev-vdW-DF2": -1.64, "RPBE": -0.31, "ωB97M-V": -1.93}, {"member": "hydroxylated monoclinic ZrO₂(-111), with 2.3 terminal OH, 2.3 bridging OH and 2.3 H₂O per nm²", "note": "Its own record lists a doubt. In RPBE another of its products lies lower.", "r²SCAN+rVV10": -2.22, "HSE06-D3(BJ)": -2.38, "rev-vdW-DF2": -1.76, "RPBE": 0.36, "ωB97M-V": -2.36}, {"member": "hydroxylated monoclinic ZrO₂(-111), with 4.5 bridging OH per nm²", "r²SCAN+rVV10": -2.95, "HSE06-D3(BJ)": -3.28, "rev-vdW-DF2": -2.51, "RPBE": -0.68, "ωB97M-V": -3.12}, {"member": "hydroxylated rutile SnO₂(110), with 4.7 terminal OH and 4.7 bridging OH per nm²", "note": "Its own record lists a doubt. In RPBE another of its products lies lower. Its largest rise ends at a product far above its lowest.", "rev-vdW-DF2": -1.22, "RPBE": 0.22}, {"member": "hydroxylated β-Ga₂O₃(010), with 5.8 terminal OH and 5.8 bridging OH per nm²", "note": "Its value was withheld."}, {"member": "zinc-blende ZnS(110), with one H₂S for each top Zn, a third of them split into SH and H", "r²SCAN+rVV10": -1.11, "HSE06-D3(BJ)": -1.27, "rev-vdW-DF2": -0.99, "RPBE": -0.27, "ωB97M-V": -1.2}, {"member": "β-Si₃N₄(0001) with 6.0 NH₂ and 6.0 NH per nm²", "note": "Its own record lists a doubt. In RPBE another of its products lies lower.", "r²SCAN+rVV10": -0.36, "HSE06-D3(BJ)": -0.5, "rev-vdW-DF2": -0.2, "RPBE": 0.72, "ωB97M-V": -0.46}, {"member": "θ-TaN(0001), with a full layer of NH in the places of the next N", "note": "Its own record lists a doubt.", "r²SCAN+rVV10": -0.71, "rev-vdW-DF2": -0.39, "RPBE": 1.17}]}]}